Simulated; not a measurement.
{"material": "amorphous SiO₂/largely crystalline HfO₂ with an oxide layer of 75% Pr and 25% Gd", "family": "dipole layers between amorphous silica and largely crystalline hafnia", "design": {"dopant": "Pr", "codopant": "Gd", "share": 25}, "added_cations_1e14_per_cm2": {"Gd": 1.81, "Pr": 5.44}, "method": "Learned potentials made this structure. NEP89 quenched the two films, and PET-MAD relaxed them, and then, with every mass set to 25 u, melted the middle of the stack at 5000 K, held it at 3200 K for 4.5 ps, cooled it to 1400 K in 9 ps and then to 100 K, and relaxed it. r²SCAN in VASP at 420 eV (PAW, Γ point, dipole correction) then relaxed it for up to 12 steps, towards 0.12 eV/Å. Atoms tagged 0 stayed where the potentials put them, and those tagged 2 moved as one body. A threshold shift is the vacuum step of a blank, which is the same stack with a layer of HfO₂, less this stack's. The learned potential is poor for open 4f shells, so it melted Y in place of Gd, and only the DFT relaxation tells the two apart. There Gd is trivalent, with its 4f electrons held in the core, so their levels are left out of the gap. The learned potential is poor for open 4f shells, so it melted La in place of Pr, and only the DFT relaxation tells the two apart. There Pr is trivalent, with its 4f electrons held in the core, so their levels are left out of the gap. Our DFT code has no PAW file of Eu, Gd or Yb with 4f in the core, so VASP calculated these cells. The undoped ones are our DFT code's.", "check_against_measurements": "This method missed its check: for six elements, differences between mean shifts were 0.32 V off, where 0.25 was allowed and predicting no change gives 0.44. That supports a large change's direction, and not its size. The other quantities are unchecked. Measured with Gd alone, in other stacks: about −0.35 V from a cap of unknown dose, though +0.11 V without the gate's silicon overlayer (Caraveo-Frescas et al., Applied Physics Letters, 2012). No measured shift was compared for Pr.", "limits": "There is no silicon channel, gate metal or fixed charge, and the layer was put at the interface by hand. The potentials have no explicit long-range electrostatics. PET-MAD's energies favour large dipoles more than r²SCAN's do, so it probably exaggerates differences between layers. The slab's free faces can set its gap. The melt's height is fixed by an assumed volume for each oxide, which the added thickness mostly repeats.", "note": "This is one small glass. Its step scatters from glass to glass by 0.6 to 1.2 V, depending on the layer, so only the mean of many is a prediction. A state's shares are of its weight inside VASP's PAW spheres, and another division would give other shares.", "caution": "Some of these results are doubtful; see the notes after them.", "zero_of_the_shifts": "The blank only adds HfO₂ to HfO₂, which should shift nothing, yet its vacuum step lies 0.26 ± 0.05 V from that of the stack with no layer, for an unknown cause. So the zero of these shifts is unsure by about that much, and those from the blank were mostly more negative than the measured ones.", "threshold_shift_of_all_cells_V": {"mean": -0.551, "standard_error": 0.065, "cells": 128, "mean_from_the_stack_with_no_layer": -0.287}, "r2SCAN": {"vacuum_step_hafnia_less_silica_eV": -0.536, "slab_gap_eV": 4.295, "highest_filled_state_shares": {"Si": 0.0, "O": 0.93, "Hf": 0.03, "Pr": 0.02, "Gd": 0.02}, "lowest_empty_state_shares": {"Si": 0.07, "O": 0.29, "Hf": 0.39, "Pr": 0.16, "Gd": 0.09}, "threshold_shift_V": -1.069, "largest_force_left_eV_per_angstrom": 0.196, "dopants": {"Gd": {"effective_coordination_number": 4.52, "oxygen_bond_angstrom": 2.269, "share_of_its_oxygens_on_Si": 0.4, "share_of_its_oxygens_on_Hf": 0.5}, "Pr": {"effective_coordination_number": 4.87, "oxygen_bond_angstrom": 2.404, "share_of_its_oxygens_on_Si": 0.38, "share_of_its_oxygens_on_Hf": 0.52}}, "Si_O_Si_bridges": 44, "oxygens_on_one_Si": 8, "O_O_bonds": 0}, "structure_from_the_learned_potentials": {"cell_angstrom": [10.5, 10.5, 30.0], "elements": "Si Si O O Si O O Si O Si Si Si O O O O Si Si O O O O Si O O O O O Si O Si O O O O O Si O Si O Si O O O O O O O O O Si O Si Si Si Si O Si O O O O O Si Si O O O O O O Si O Hf O Hf O O O O O O O O O Hf O Hf Hf O O O O O O Hf Hf O Hf Hf O O O O O O Hf Hf O Hf Hf Hf O O Hf O Hf O O Hf O Hf O O Hf Hf O Hf O O O O O O Hf O O O O Hf O Hf O O Pr O Pr O Gd O O O O Pr Pr O O O O O Pr Pr Gd O", "tags": "01100001000110100010110101011010010101101011100000010111000111101101010122212111112121121221121211112112222111212221222222221211222111221122111111111111111111111111", "positions_angstrom": [[4.136, 7.156, 6.658], [7.063, 8.25, 13.272], [6.189, 1.867, 13.397], [8.192, 3.64, 8.976], [0.783, 10.255, 6.31], [3.46, 0.611, 9.342], [5.888, 6.121, 8.876], [6.578, 5.261, 13.819], [10.328, 5.417, 8.255], [1.398, 2.364, 6.803], [1.23, 7.497, 6.229], [0.029, 5.832, 13.484], [7.833, 8.342, 11.848], [1.045, 3.868, 6.379], [3.388, 5.118, 11.107], [9.166, 0.664, 9.175], [3.33, 0.616, 7.734], [4.938, 7.411, 9.273], [5.119, 5.712, 13.138], [4.761, 0.127, 7.195], [3.842, 2.592, 10.957], [9.8, 2.282, 15.703], [5.347, 4.935, 7.854], [3.204, 0.358, 12.198], [4.253, 4.158, 8.763], [0.424, 6.807, 14.684], [7.31, 9.97, 7.411], [1.367, 6.544, 10.235], [9.392, 7.941, 11.429], [4.71, 5.647, 6.539], [8.615, 2.25, 9.887], [0.608, 2.029, 8.184], [0.932, 1.259, 5.674], [1.477, 1.33, 10.674], [3.703, 7.352, 8.217], [7.206, 4.202, 12.742], [5.804, 9.42, 7.479], [1.858, 3.704, 9.638], [10.016, 2.86, 14.204], [8.168, 1.87, 7.029], [0.835, 2.476, 9.722], [9.794, 10.191, 6.906], [7.156, 8.871, 18.745], [7.303, 9.326, 14.41], [2.924, 7.193, 12.485], [0.265, 6.257, 5.786], [1.03, 7.616, 7.858], [5.348, 8.243, 6.411], [2.071, 10.156, 7.328], [5.714, 8.797, 8.983], [7.937, 3.423, 7.403], [9.993, 2.803, 10.524], [8.584, 0.428, 7.653], [3.113, 1.115, 10.815], [3.398, 3.902, 10.073], [2.141, 6.072, 11.567], [6.418, 3.913, 7.226], [10.377, 4.962, 6.692], [2.784, 7.264, 5.801], [4.801, 7.33, 10.846], [10.376, 9.148, 11.748], [8.857, 2.141, 13.277], [6.624, 4.747, 15.335], [0.256, 6.779, 9.023], [4.548, 7.073, 12.411], [9.675, 6.602, 12.333], [2.973, 2.084, 7.105], [9.524, 7.484, 9.828], [0.846, 8.879, 5.459], [9.825, 4.491, 14.112], [8.918, 4.305, 6.448], [7.395, 2.565, 12.645], [3.513, 0.223, 24.477], [10.132, 7.221, 23.014], [5.999, 1.971, 22.714], [8.316, 5.446, 20.353], [5.996, 5.47, 22.721], [4.391, 7.228, 20.676], [4.259, 5.643, 18.463], [7.13, 5.724, 18.438], [2.428, 3.416, 19.994], [1.05, 6.993, 17.355], [0.747, 8.969, 22.721], [1.704, 8.627, 19.829], [0.745, 5.472, 22.727], [0.414, 7.195, 19.19], [0.492, 10.053, 14.685], [2.22, 1.972, 24.106], [6.184, 0.201, 18.773], [8.761, 3.72, 24.482], [8.722, 1.976, 22.518], [7.157, 7.15, 20.54], [9.932, 0.214, 20.889], [3.475, 1.978, 22.522], [7.433, 0.261, 20.474], [10.132, 3.721, 23.011], [0.672, 10.46, 19.226], [1.628, 5.754, 19.93], [0.652, 3.929, 19.198], [8.672, 1.938, 20.249], [5.997, 8.97, 22.718], [6.282, 0.154, 16.767], [9.873, 3.728, 20.881], [3.473, 8.969, 22.525], [3.51, 3.72, 24.48], [8.719, 5.47, 22.526], [2.218, 5.47, 24.11], [3.516, 9.163, 20.377], [2.894, 7.918, 15.724], [8.356, 8.893, 20.435], [2.218, 8.969, 24.109], [0.915, 8.498, 15.885], [8.761, 0.224, 24.472], [8.76, 7.221, 24.484], [7.467, 8.969, 24.106], [9.72, 7.176, 20.911], [10.135, 0.221, 23.005], [6.32, 3.72, 24.532], [3.47, 5.47, 22.524], [7.469, 1.972, 24.102], [3.51, 7.22, 24.479], [4.885, 0.222, 23.008], [6.322, 0.223, 24.532], [1.07, 3.719, 24.538], [3.517, 5.307, 20.332], [7.467, 5.47, 24.109], [7.716, 1.653, 18.374], [3.79, 2.003, 20.396], [1.072, 0.222, 24.532], [1.07, 7.223, 24.541], [6.319, 7.221, 24.534], [3.479, 0.87, 15.192], [2.441, 0.526, 19.987], [7.45, 3.628, 20.072], [4.882, 3.72, 23.006], [8.721, 8.967, 22.524], [4.767, 3.789, 20.892], [1.109, 10.209, 17.291], [0.747, 1.973, 22.718], [4.882, 7.219, 23.008], [4.899, 1.877, 18.738], [5.797, 7.295, 18.789], [9.706, 5.462, 18.851], [1.41, 4.039, 17.387], [4.021, 2.546, 13.793], [4.802, 0.207, 20.893], [8.522, 0.152, 15.964], [1.282, 5.219, 12.621], [2.753, 5.671, 16.582], [5.933, 7.495, 16.776], [7.517, 2.098, 11.051], [7.384, 6.724, 13.878], [0.981, 2.298, 13.737], [6.341, 3.576, 17.958], [4.754, 9.353, 15.584], [9.769, 8.935, 18.987], [9.343, 8.547, 16.313], [5.388, 8.268, 13.151], [3.299, 3.876, 15.455], [4.589, 9.131, 18.695], [8.056, 6.727, 16.352], [1.684, 1.91, 16.256], [0.962, 0.173, 12.761], [10.44, 1.95, 18.959]]}, "structure_after_r2SCAN": {"cell_angstrom": [10.5, 10.5, 30.0], "elements": "Si Si O O Si O O Si O Si Si Si O O O O Si Si O O O O Si O O O O O Si O Si O O O O O Si O Si O Si O O O O O O O O O Si O Si Si Si Si O Si O O O O O Si Si O O O O O O Si O Hf O Hf O O O O O O O O O Hf O Hf Hf O O O O O O Hf Hf O Hf Hf O O O O O O Hf Hf O Hf Hf Hf O O Hf O Hf O O Hf O Hf O O Hf Hf O Hf O O O O O O Hf O O O O Hf O Hf O O Pr O Pr O Gd O O O O Pr Pr O O O O O Pr Pr Gd O", "tags": "01100001000110100010110101011010010101101011100000010111000111101101010122212111112121121221121211112112222111212221222222221211222111221122111111111111111111111111", "positions_angstrom": [[4.136, 7.156, 6.658], [7.043, 8.174, 13.26], [6.123, 1.778, 13.332], [8.192, 3.64, 8.976], [0.783, 10.255, 6.31], [3.46, 0.611, 9.342], [5.888, 6.121, 8.876], [6.509, 5.176, 13.79], [10.328, 5.417, 8.255], [1.398, 2.364, 6.803], [1.23, 7.497, 6.229], [-0.072, 5.753, 13.389], [7.795, 8.27, 11.826], [1.045, 3.868, 6.379], [3.374, 5.135, 11.082], [9.166, 0.664, 9.175], [3.33, 0.616, 7.734], [4.938, 7.411, 9.273], [5.049, 5.668, 13.145], [4.761, 0.127, 7.195], [3.824, 2.596, 10.971], [9.676, 2.185, 15.61], [5.347, 4.935, 7.854], [3.236, 0.303, 12.148], [4.253, 4.158, 8.763], [0.253, 6.779, 14.561], [7.31, 9.97, 7.411], [1.35, 6.547, 10.228], [9.341, 7.86, 11.386], [4.71, 5.647, 6.539], [8.601, 2.245, 9.881], [0.608, 2.029, 8.184], [0.932, 1.259, 5.674], [1.478, 1.334, 10.674], [3.703, 7.352, 8.217], [7.102, 4.132, 12.684], [5.804, 9.42, 7.479], [1.858, 3.696, 9.623], [9.927, 2.773, 14.124], [8.168, 1.87, 7.029], [0.824, 2.477, 9.729], [9.794, 10.191, 6.906], [7.053, 8.795, 18.596], [7.295, 9.267, 14.364], [2.888, 7.196, 12.456], [0.265, 6.257, 5.786], [1.03, 7.616, 7.858], [5.348, 8.243, 6.411], [2.071, 10.156, 7.328], [5.714, 8.797, 8.983], [7.937, 3.423, 7.403], [9.979, 2.804, 10.518], [8.584, 0.428, 7.653], [3.111, 1.11, 10.804], [3.393, 3.903, 10.073], [2.112, 6.061, 11.557], [6.418, 3.913, 7.226], [10.377, 4.962, 6.692], [2.784, 7.264, 5.801], [4.786, 7.323, 10.844], [10.37, 9.017, 11.758], [8.791, 2.09, 13.162], [6.576, 4.613, 15.294], [0.256, 6.779, 9.023], [4.509, 7.034, 12.402], [9.584, 6.454, 12.191], [2.973, 2.084, 7.105], [9.497, 7.487, 9.769], [0.846, 8.879, 5.459], [9.746, 4.406, 14.021], [8.918, 4.305, 6.448], [7.314, 2.497, 12.58], [3.394, 0.127, 24.268], [10.013, 7.124, 22.804], [5.88, 1.875, 22.504], [8.22, 5.344, 20.156], [5.877, 5.374, 22.512], [4.3, 7.132, 20.485], [4.192, 5.534, 18.304], [7.043, 5.612, 18.289], [2.355, 3.322, 19.74], [0.96, 6.901, 17.216], [0.628, 8.873, 22.512], [1.617, 8.536, 19.671], [0.626, 5.375, 22.518], [0.33, 7.108, 19.043], [0.305, 10.005, 14.657], [2.1, 1.876, 23.896], [6.077, 0.119, 18.63], [8.642, 3.624, 24.273], [8.603, 1.88, 22.309], [7.072, 7.05, 20.354], [9.834, 0.125, 20.711], [3.356, 1.882, 22.312], [7.353, 0.187, 20.292], [10.013, 3.625, 22.801], [0.593, 10.359, 19.099], [1.531, 5.647, 19.748], [0.556, 3.85, 19.007], [8.587, 1.848, 20.042], [5.878, 8.874, 22.509], [6.163, 0.094, 16.642], [9.773, 3.654, 20.674], [3.354, 8.873, 22.316], [3.391, 3.624, 24.271], [8.6, 5.374, 22.316], [2.099, 5.373, 23.901], [3.433, 9.068, 20.177], [2.776, 7.839, 15.583], [8.258, 8.806, 20.253], [2.099, 8.873, 23.9], [0.817, 8.41, 15.801], [8.642, 0.127, 24.263], [8.64, 7.124, 24.274], [7.348, 8.873, 23.897], [9.62, 7.072, 20.724], [10.016, 0.125, 22.796], [6.201, 3.623, 24.322], [3.351, 5.374, 22.314], [7.35, 1.876, 23.893], [3.391, 7.124, 24.269], [4.766, 0.125, 22.798], [6.203, 0.126, 24.322], [0.951, 3.623, 24.328], [3.415, 5.206, 20.148], [7.348, 5.373, 23.899], [7.656, 1.531, 18.174], [3.694, 1.918, 20.204], [0.953, 0.126, 24.322], [0.95, 7.127, 24.332], [6.2, 7.125, 24.325], [3.291, 0.647, 15.042], [2.377, 0.424, 19.794], [7.372, 3.516, 19.863], [4.762, 3.624, 22.797], [8.602, 8.871, 22.314], [4.649, 3.693, 20.713], [1.023, 10.127, 17.176], [0.628, 1.876, 22.509], [4.763, 7.122, 22.798], [4.828, 1.818, 18.572], [5.722, 7.192, 18.623], [9.606, 5.399, 18.643], [1.252, 3.957, 17.192], [3.954, 2.343, 13.759], [4.713, 0.113, 20.682], [8.466, 0.03, 15.955], [1.253, 5.188, 12.592], [2.712, 5.559, 16.441], [5.892, 7.374, 16.631], [7.451, 2.061, 10.982], [7.341, 6.629, 13.857], [0.913, 2.225, 13.693], [6.264, 3.465, 17.717], [4.689, 9.212, 15.517], [9.687, 8.848, 18.84], [9.281, 8.419, 16.265], [5.363, 8.211, 13.151], [3.296, 3.671, 15.431], [4.496, 9.02, 18.493], [8.054, 6.56, 16.299], [1.542, 1.79, 16.149], [0.984, 0.051, 12.767], [10.383, 1.853, 18.8]]}, "notes_on_the_results": {"known_limit": "Where our DFT code holds a lanthanide's 4f shell in the core, it uses pslibrary's PAW files with an added f projector. That projector was set by agreement with VASP, so a repeat in VASP isn't wholly independent. "}, "run_times": ["melt and quench of 2 cells with the learned potential PET-MAD, 64 runs (164 atoms): 1,934 to 5,823 s each on 4 vCPUs (AMD EPYC, Intel Xeon).", "r²SCAN relaxation in VASP, 128 runs (164 atoms): 898 to 4,539 s each on 16 vCPUs (AMD EPYC, Intel Xeon).", "HSE06 single point in VASP, 4 runs (164 atoms): 1,324 to 2,390 s each on 16 vCPUs (AMD EPYC, Intel Xeon)."]}